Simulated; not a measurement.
{"material": "amorphous As₃₂Sb₃₁Te₃₇", "family": "infrared chalcogenide glasses", "design": {"base": "As", "second": "Te", "second_percent": 37, "third": "Sb", "third_percent": 31, "fourth": null, "fourth_percent": 0}, "nominal_atomic_percent": {"As": 32.0, "Sb": 31.0, "Te": 37.0}, "method": "One cell of this glass, which learned potentials quenched from the melt and DFT then relaxed. One cell's values scatter about the glass's. The melts were cooled under a load, which was chosen to bring six trial glasses near their measured densities. So fast a quench leaves more disorder than a real glass has, and the composition may really crystallise or unmix. VASP then calculated the cells in r²SCAN+rVV10 at one k-point, without spin. A cell counts as relaxed if no force is over 0.15 eV/Å. A learned potential proposes how the ions follow a strain or a field, and directions in which it slides are pinned. That can leave one cell's modulus a fifth too high. The moduli are Voigt's averages, an upper bound. Neighbours are counted within 0.4 Å of the sum of their covalent radii but not across four-membered rings, and their means are over the atoms. The mean bond length averages each kind of bond's median. The formation energy is from the elements' crystals and molecules, whose runs had their own cutoff and k-meshes, with no correction. The electrons' responses are plain r²SCAN's. The spectrum is of independent electrons on a finer mesh, with the empty bands raised by HSE06's shift. Tauc's line is fitted where α is 100,000 to 400,000 per cm. The index is at 1550 nm, from that spectrum alone. The index leaves out the defects' absorption, below the Tauc gap or under 0.25 eV in r²SCAN. A nearly gapless cell's index can be a fifth from the others'.", "check_against_measurements": {"summary": "Against measurements on chalcogenide films and glasses, this method's mean error, and its root-mean-square error in a change, were: density 3% low and 4% (32 cases, and 1 with no value); Young's modulus 14% low and 20% (32 cases); index 7% high and 11% (18 cases); dielectric constant κ 4% high and 24% (8 cases, and 2 with no value); Tauc gap 22% low and 29% (27 cases). Over amorphous materials of all sorts, they were 1% high and 2% for 50 bond lengths, and 1% high and 13% for 53 coordination numbers. Between like materials the Tauc gap did no better than predicting no change. There were too few cases to judge dielectric constant κ. No formation energy or thermal conductivity was compared.", "properties": {"density": {"bar": "met", "least_change_taken_as_resolved": "10%"}, "Young's modulus": {"bar": "missed, with an error in a change of 20%, against a bar of 13% and 44% for predicting no change", "least_change_taken_as_resolved": "22%"}, "refractive index": {"bar": "missed, with an error in a change of 11%, against a bar of 3.5% and 22% for predicting no change", "least_change_taken_as_resolved": "13%"}, "mean bond length": {"bar": "missed, with an error in a change of 2.7% among films, against a bar of 2% and 22% for predicting no change", "least_change_taken_as_resolved": "4%"}, "mean coordination number": {"bar": "missed, with an error in a change of 13% (15% among films), against a bar of 10% and 69% for predicting no change", "least_change_taken_as_resolved": "17%"}}, "failed": {"Tauc gap, between like materials": "an error in a change of 29%, against a bar of 9% and 24% for predicting no change"}}, "atoms_in_the_cell": {"As": 32, "Sb": 30, "Te": 37}, "density_g_per_cm3": 5.639, "youngs_modulus_gpa": 24.904, "mean_coordination": 2.707, "mean_bond_length_angstrom": 2.746, "formation_energy_ev_per_atom": 0.062, "static_dielectric_constant": 42.411, "refractive_index": 5.143, "tauc_gap_ev": 0.666, "bulk_modulus_gpa": 19.193, "shear_modulus_gpa": 9.7, "electronic_dielectric_constant": 19.925, "hse06_gap_between_levels_at_gamma_ev": 0.83, "failures": [], "structure_from_the_learned_potential": {"cubic_cell_side_angstrom": 14.516, "positions_angstrom": {"As": [[13.942, 8.193, 1.531], [9.692, 10.174, 5.859], [11.784, 7.82, 8.366], [8.162, 7.895, 9.177], [6.445, 8.286, 7.474], [3.3, 11.662, 10.859], [0.205, 9.967, 0.062], [9.129, 10.185, 9.063], [13.101, 5.974, 9.312], [13.078, 11.318, 2.793], [9.538, 4.664, 8.444], [0.961, 14.39, 1.391], [0.433, 8.925, 3.643], [8.066, 13.202, 11.044], [7.187, 8.473, 3.672], [9.002, 4.441, 5.113], [12.639, 3.662, 4.32], [3.141, 0.618, 13.211], [12.075, 5.323, 2.55], [9.617, 12.26, 4.581], [11.25, 9.408, 10.12], [7.662, 10.744, 11.029], [12.1, 5.328, 5.997], [11.934, 4.108, 8.119], [8.692, 5.666, 2.956], [10.361, 2.694, 3.964], [4.53, 9.193, 8.771], [9.651, 6.918, 7.484], [2.807, 13.12, 0.114], [4.793, 13.446, 1.594], [10.11, 4.043, 1.742], [13.736, 4.155, 1.198]], "Sb": [[1.424, 2.155, 0.011], [2.468, 9.202, 13.28], [1.168, 0.451, 10.886], [4.932, 7.079, 3.902], [1.159, 6.075, 1.174], [12.117, 13.302, 4.368], [5.444, 5.945, 6.528], [3.249, 12.163, 6.98], [0.692, 3.034, 7.296], [1.375, 0.681, 3.902], [11.765, 0.994, 9.722], [11.17, 9.712, 1.769], [6.694, 3.086, 4.996], [6.806, 10.224, 5.619], [10.031, 1.476, 13.638], [8.331, 14.257, 6.34], [13.525, 8.942, 6.461], [9.29, 9.166, 12.484], [4.4, 2.489, 8.541], [13.256, 11.504, 9.678], [10.179, 4.584, 11.065], [4.215, 0.85, 3.401], [5.823, 0.084, 13.891], [13.21, 13.038, 0.724], [13.406, 8.886, 12.481], [2.48, 10.572, 2.914], [6.323, 3.438, 12.534], [3.593, 5.927, 10.777], [6.342, 10.17, 1.771], [0.021, 5.9, 6.955]], "Te": [[6.175, 4.874, 2.41], [5.902, 4.654, 9.603], [8.115, 5.635, 12.621], [4.134, 4.933, 13.458], [3.066, 6.781, 7.752], [3.537, 9.636, 5.396], [5.175, 8.283, 11.185], [10.827, 1.084, 6.512], [11.507, 0.433, 1.976], [3.263, 3.217, 6.012], [12.242, 11.459, 6.918], [3.614, 14.033, 9.72], [8.975, 2.011, 10.991], [7.748, 0.733, 3.705], [7.276, 2.354, 0.567], [12.695, 0.713, 12.459], [10.173, 13.129, 9.442], [1.55, 3.408, 9.943], [0.663, 9.61, 8.765], [5.841, 11.658, 8.617], [7.192, 2.021, 7.75], [8.885, 13.387, 13.548], [10.904, 8.383, 4.378], [1.371, 6.446, 4.055], [5.157, 13.504, 5.459], [2.809, 3.3, 2.144], [12.778, 4.444, 13.298], [1.101, 6.814, 12.552], [7.687, 8.32, 0.161], [11.612, 6.939, 13.617], [0.875, 12.168, 11.964], [8.997, 11.676, 2.154], [3.752, 8.421, 1.221], [11.33, 10.956, 13.277], [1.02, 12.573, 4.931], [4.969, 11.751, 12.905], [14.15, 14.312, 8.47]]}}, "structure_relaxed_by_dft": {"cubic_cell_side_angstrom": 14.693, "positions_angstrom": {"As": [[14.152, 8.377, 1.66], [10.013, 10.359, 5.812], [11.855, 7.881, 8.631], [8.227, 8.04, 9.26], [6.498, 8.378, 7.546], [3.861, 11.77, 10.783], [0.186, 10.113, 0.091], [9.21, 10.306, 9.084], [13.04, 5.91, 9.568], [13.261, 11.569, 2.774], [9.517, 4.824, 8.595], [1.007, 14.479, 1.426], [0.419, 9.129, 3.821], [8.307, 13.363, 11.167], [7.194, 8.81, 3.749], [9.025, 4.563, 5.068], [12.784, 3.801, 4.437], [3.093, 0.554, 13.411], [12.215, 5.423, 2.603], [9.763, 12.467, 4.532], [11.297, 9.61, 10.238], [7.833, 10.913, 11.119], [12.287, 5.474, 6.148], [11.858, 4.158, 8.196], [8.871, 5.85, 2.92], [10.504, 2.842, 4.014], [4.441, 8.906, 8.842], [9.771, 7.063, 7.598], [2.809, 13.193, 0.109], [4.855, 13.617, 1.47], [10.275, 4.129, 1.766], [13.934, 4.282, 1.258]], "Sb": [[1.37, 2.103, 0.085], [2.511, 9.387, 13.553], [1.296, 0.226, 11.21], [5.128, 7.125, 3.932], [1.143, 6.245, 1.337], [12.261, 13.506, 4.348], [5.791, 5.997, 6.528], [3.313, 12.48, 7.199], [0.642, 3.051, 7.56], [1.433, 0.63, 3.934], [11.908, 0.954, 9.715], [11.359, 9.932, 1.732], [6.796, 3.1, 4.728], [6.492, 10.486, 5.719], [10.207, 1.473, 13.704], [8.499, 14.454, 6.368], [13.535, 8.947, 6.644], [9.496, 9.305, 12.581], [4.562, 2.366, 8.413], [13.72, 11.736, 9.893], [10.178, 4.673, 11.243], [4.252, 0.854, 3.313], [5.967, 0.083, 13.954], [13.385, 13.272, 0.678], [13.507, 9.013, 12.728], [2.452, 10.837, 3.154], [6.335, 3.301, 12.672], [3.498, 5.798, 10.906], [6.207, 10.25, 1.655], [14.661, 5.924, 7.347]], "Te": [[6.402, 5.17, 2.222], [5.838, 4.531, 9.747], [8.038, 5.586, 12.828], [3.967, 4.668, 13.491], [3.301, 6.67, 7.658], [3.658, 9.865, 5.617], [5.147, 8.169, 11.27], [10.93, 1.271, 6.641], [11.731, 0.488, 1.993], [3.126, 3.244, 6.099], [12.212, 11.466, 6.883], [3.777, 14.283, 9.956], [9.126, 2.028, 11.034], [7.958, 0.677, 3.713], [7.27, 2.342, 0.568], [12.787, 0.801, 12.607], [10.468, 13.204, 9.682], [1.585, 3.225, 10.179], [0.775, 9.908, 8.536], [5.808, 11.646, 8.869], [7.329, 2.231, 7.485], [8.94, 13.529, 13.75], [11.051, 8.504, 4.288], [1.273, 6.636, 4.255], [5.211, 13.728, 5.578], [2.877, 3.268, 2.133], [12.948, 4.596, 13.547], [1.178, 6.959, 12.919], [7.807, 8.567, 0.116], [11.75, 7.056, 13.948], [0.829, 12.137, 12.077], [9.099, 11.739, 2.175], [3.779, 8.569, 1.356], [11.49, 11.154, 13.407], [1.041, 12.732, 5.069], [5.129, 11.839, 13.046], [14.328, 14.312, 8.571]]}}, "run_times": ["melt and quench on a learned NEP in LAMMPS, and an anneal on PET-MAD-S 1.6, 6 runs (98 to 101 atoms): 1,056 to 2,069 s each on 4 vCPUs (AMD EPYC).", "r²SCAN+rVV10 relaxation in VASP, 6 runs (98 to 101 atoms): 627 to 1,814 s each on 16 vCPUs (AMD EPYC, Intel Xeon).", "r²SCAN response to a field in VASP, with no result, 2 runs: 103 to 107 s each on 16 vCPUs (AMD EPYC).", "r²SCAN+rVV10 elastic constants in VASP, 6 runs (98 to 101 atoms): 729 to 1,518 s each on 16 vCPUs (AMD EPYC).", "HSE06 levels in VASP, 4 runs (98 to 99 atoms): 177 to 212 s each on 16 vCPUs (AMD EPYC, Intel Xeon).", "r²SCAN optical spectrum in VASP, 4 runs (98 to 99 atoms): 559 to 1,339 s each on 16 vCPUs (AMD EPYC).", "r²SCAN response to a field in VASP, 2 runs (98 to 99 atoms): 2,437 to 3,815 s each on 16 vCPUs (AMD EPYC).", "r²SCAN+rVV10 force constants in VASP, 2 runs (98 to 99 atoms): 675 to 1,941 s each on 16 vCPUs (AMD EPYC)."]}